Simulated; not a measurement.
{"material": "amorphous Hf₅₄Si₃₃Al₁₃ oxide", "nominal_atomic_percent": {"Al": 4.43, "Hf": 18.4, "O": 65.93, "Si": 11.24}, "how_its_cells_were_made": "The learned potential PET-MAD-S 1.6 cooled 6 melts of about 98 atoms (starting temperature 3900 to 4500 K) at 86 to 99 K/ps, with its pressure corrected to DFT's, to 45% of their starting temperature, and then to 300 K in a few ps. VASP, in r²SCAN+rVV10 without spin, then relaxed each glass's atoms and volume at 0 K. Springs kept the hot anions from pairing. So fast a quench leaves more disorder than a real glass has, and the composition may really crystallise or unmix.", "cell": "Number 5 of 6. One cell's values scatter about the glass's.", "atoms_in_the_cell": {"Al": 4, "Hf": 18, "O": 64, "Si": 11}, "structure": {"method": "A learned potential's quench, last relaxed in r²SCAN+rVV10 by our DFT code.", "cubic_cell_side_angstrom": 10.798, "positions_angstrom": {"Al": [[8.28, 9.31, 8.76], [1.17, 5.28, 7.88], [5.42, 2.07, 6.83], [0.26, 6.13, 2.14]], "Hf": [[8.19, 3.54, 2.13], [5.09, 9.63, 0.88], [5.29, 2.11, 1.6], [3.52, 6.4, 5.96], [8.14, 0.07, 0.91], [2.64, 3.97, 1.19], [10.32, 9.73, 3.11], [5.06, 9.77, 8.31], [5.47, 5.51, 3.43], [7.97, 1.44, 8.27], [2.28, 9.85, 5.92], [8.0, 3.56, 5.76], [2.56, 0.42, 3.09], [2.85, 1.04, 10.32], [3.02, 2.98, 5.0], [8.55, 6.4, 4.3], [7.84, 0.6, 4.53], [8.29, 7.53, 1.41]], "O": [[9.25, 8.01, 3.33], [3.98, 6.97, 3.91], [6.01, 3.87, 2.39], [0.99, 3.61, 7.63], [1.4, 9.73, 4.0], [6.2, 0.33, 1.91], [1.19, 3.65, 4.64], [6.8, 3.13, 7.34], [3.85, 2.7, 6.77], [7.32, 2.26, 0.82], [2.62, 8.03, 5.77], [5.99, 0.76, 7.85], [2.39, 4.84, 10.22], [6.98, 4.95, 4.78], [0.56, 9.5, 6.78], [9.87, 0.94, 0.19], [2.82, 7.45, 10.08], [9.98, 2.82, 1.93], [0.56, 8.51, 9.43], [1.54, 1.38, 8.87], [6.64, 9.83, 4.77], [6.9, 8.88, 7.67], [2.52, 1.03, 5.0], [9.68, 2.36, 8.59], [9.11, 10.47, 7.71], [10.69, 6.01, 3.94], [6.92, 6.89, 3.09], [4.1, 2.66, 0.13], [7.97, 2.64, 3.95], [1.64, 7.25, 2.33], [4.14, 10.16, 3.83], [3.76, 0.47, 1.45], [7.05, 6.4, 0.28], [2.91, 5.89, 7.97], [5.5, 8.3, 9.81], [7.03, 9.04, 1.03], [9.53, 9.32, 1.25], [1.3, 5.74, 6.14], [9.58, 10.36, 5.06], [8.33, 1.55, 6.24], [6.89, 6.42, 8.42], [10.78, 6.06, 8.86], [2.98, 9.4, 8.29], [4.83, 5.75, 9.85], [0.19, 1.26, 6.65], [8.9, 7.96, 9.6], [9.63, 4.66, 5.66], [4.17, 4.69, 4.9], [1.51, 2.21, 0.67], [3.48, 2.55, 2.95], [4.67, 0.0, 9.97], [8.86, 5.44, 2.32], [5.68, 1.32, 5.13], [2.22, 9.98, 10.74], [7.65, 10.69, 9.68], [3.79, 5.57, 1.93], [1.05, 4.63, 1.9], [4.41, 10.13, 6.36], [5.28, 7.15, 6.52], [8.02, 7.13, 6.08], [4.05, 8.22, 1.67], [0.62, 0.59, 2.32], [10.26, 6.82, 0.62], [8.81, 0.32, 2.85]], "Si": [[10.38, 7.28, 9.82], [0.42, 2.17, 8.01], [6.79, 7.33, 7.08], [10.25, 10.61, 6.54], [0.37, 4.95, 5.07], [5.19, 10.5, 4.98], [3.22, 7.08, 2.44], [2.12, 8.85, 9.61], [3.28, 6.0, 9.57], [0.04, 1.68, 1.21], [6.12, 6.74, 9.83]]}}, "density": {"method": "The volume that VASP's r²SCAN+rVV10 gave after the learned potential's quench.", "known_error": "It was 4% from the measured density (root mean square) in 45 oxide glasses and dense films.", "g_per_cm3": 6.14}, "thermal_conductivity": {"method": "Calculated by the harmonic theory of Allen and Feldman, in r²SCAN+rVV10 without spin, by our plane-wave PAW DFT code. That relaxed the cell's atoms again at its volume, to 0.003 eV/Å, and found its force constants by perturbation theory, at 500 eV and Γ. They were interpolated to 4×4×4 wavevectors, with the long-ranged forces of the Born charges. A mode's diffusivity sums its couplings to the others by the heat flux, and we gave that sum's delta function a Gaussian's standard deviation of 1.3 meV, which is four spacings of the lower half of the modes. The modes have Bose–Einstein statistics, and the structure is frozen at every temperature. Anharmonicity, the long free paths of sound waves, any electrons' heat and a film's interfaces are left out.", "known_error": "It usually reads low, and it failed its check on films. For about 55 bulk oxide glasses at room temperature, it gave a median 0.8 of the measured value, and 0.65 to 1.1 for eight in ten. About a quarter of those were measured as diffusivities, which we multiplied by our own heat capacities. For 19 oxide and nitride films the median was 0.8 too, but that range was 0.5 to 1.6, and it predicted the changes between one laboratory's films no better than assuming none. In–Zn and In–Ga–Zn oxides read 0.45 to 0.75, and no oxide of Hf or Zr could be checked. Other temperatures are nearly unchecked, and the cold values can be much lower still, as Si₃N₄'s was at 100 K.", "at_300_k_w_per_m_k": 0.689, "along_x_y_and_z_at_300_k_w_per_m_k": [0.736, 0.679, 0.651], "by_temperature_w_per_m_k": {"100 K": 0.347, "150 K": 0.473, "200 K": 0.567, "250 K": 0.637, "300 K": 0.689, "400 K": 0.758, "500 K": 0.799, "600 K": 0.826}}, "dielectric_response": {"method": "Perturbation theory in r²SCAN+rVV10 by our DFT code, on a shifted 2×2×2 mesh, with the ions' part from the harmonic modes at Γ. One soft mode can dominate that part in a cell.", "known_error": "These weren't themselves checked against measurements. In 356 oxide cells both constants were a median 2% above those of a method in VASP, whose static constant erred by about 25% against measured oxides. That one was 1.6 to 1.8 times too high for five of nine films with much La or Zr, and only 0.4 to 0.6 of the four highest measured constants, those of Nb₂O₅, SrTa₂O₆, LaLuO₃ and a bismuth borate.", "electronic_dielectric_constant": 3.33, "static_dielectric_constant": 11.4, "mean_born_charges_e": {"Al": 2.89, "Hf": 4.65, "O": -2.09, "Si": 3.47}}, "run_times": ["r²SCAN+rVV10 relaxation, perturbation theory with a field and Allen–Feldman sums in our DFT code (97 atoms): 668 s on 16 vCPUs (AMD EPYC)."]}